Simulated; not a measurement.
{"formula": "BaZnNiF7", "space_group": "P2_1/c", "property": "Bader charges", "method": {"name": "r²SCAN+U (U = 2.4 eV on Ni), with Bader's analysis of the density", "program": "our DFT code", "known_error": "In our tests on over 100 crystals, our DFT code's and VASP's mean charges of an element differed by 0.01 e in the median, and by about 0.3 e at most, in perchlorates, where our DFT code's match a calculation with all the electrons."}, "notes": ["Sites are numbered by element in the order of the structure's list, and are given only where an element's atoms differ by 0.05 e or more.", "A Bader charge is not an oxidation state: in a salt it's usually smaller, and in an alloy it also counts how the atoms share the space.", "Our own script averages the atoms' charges, and gives any maximum of the density on a bond between two like atoms of a non-metal or metalloid to those atoms.", "The remaining notes are on the crystal's structure and ground state.", "In our tests on five chlorides and bromides, the gap in r²SCAN with a U was up to 1.5 eV too narrow. We have tested no fluoride, whose gap may be several eV too narrow.", "r²SCAN+U can choose the wrong magnetic order, or give one to a crystal that really has none."], "caution": "The crystal's structure or ground state is in some doubt; see the notes after the results.", "values": {"mean_charges_e": {"Ba": 1.77, "Zn": 1.53, "Ni": 1.74, "F": -0.72}, "charges_of_unlike_sites_e": {"F1": -0.72, "F2": -0.79, "F3": -0.74, "F4": -0.68, "F5": -0.65, "F6": -0.7, "F7": -0.76}, "mean_basin_volumes_Å3": {"Ba": 23.1, "Zn": 8.5, "Ni": 7.1, "F": 12.7}}, "structure": {"cell": {"a": 5.516, "b": 9.851, "c": 9.371, "beta": 92.44}, "sites": [["Ba", "4e", 0.24, 0.1859, 0.498], ["Zn", "4e", 0.1998, 0.6005, 0.309], ["Ni", "4e", 0.3045, 0.6138, 0.6878], ["F", "4e", 0.0283, 0.7044, 0.7519], ["F", "4e", 0.1277, 0.5455, 0.1167], ["F", "4e", 0.1298, 0.0519, 0.1295], ["F", "4e", 0.2451, 0.6878, 0.5126], ["F", "4e", 0.3758, 0.5468, 0.8598], ["F", "4e", 0.3971, 0.0563, 0.876], ["F", "4e", 0.4819, 0.7193, 0.2527]], "relaxed_in": "r²SCAN+U (U = 2.4 eV on Ni)", "starting_structure": "a calculated one from the Materials Project"}, "ground_state": {"method": "r²SCAN+U", "program": "our DFT code", "energy_above_hull_meV_per_atom": 14, "magnetic_order": "ferromagnetic", "kind_of_order_is_decided_in_this_method": false}, "notes_on_the_results": {"notes": ["The remaining notes are on the crystal's structure and ground state.", "The magnetic order is undecided, since the lowest states are too close to rank with confidence.", "The gap depends on the order: in r²SCAN+U and on the same k-points, another state, with opposed spins and no net moment, has a gap that is 0.10 eV wider."]}, "run_times": {"this_property": ["Our DFT code, r²SCAN+U single point with Bader charges (40 atoms, 84 k-points, spin-polarised): 4.8 min on 16 vCPUs (Intel Xeon)."]}}